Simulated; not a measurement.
{"formula": "AgSc(SeO3)2", "space_group": "Pnma", "property": "electric field gradients and quadrupole couplings", "method": {"name": "r²SCAN", "program": "dft", "known_error": "In our tests on 74 crystals, 83 quadrupole couplings of various elements lay typically 10% from the measured ones, and within 25% four times in five, though small ones can be far off."}, "notes": ["The gradients are for atoms at rest. Vzz is the tensor's principal value of largest size. A coupling is the size of eQVzz/h, for the isotope's tabulated quadrupole moment Q (Stone, IAEA, INDC(NDS)-0833, 2021). A site's number counts its element's sites in the structure's order.", "The remaining notes are on the crystal's structure and ground state.", "r²SCAN puts Cu's and Ag's filled d levels too high, so such a compound's gap is typically 0.8 to 1.5 eV too narrow, and can close."], "structure": {"cell": {"a": 12.831, "b": 5.506, "c": 8.124}, "sites": [["Ag", "4c", 0.1179, 0.25, 0.0121], ["Sc", "4c", 0.4006, 0.25, 0.2021], ["Se", "4c", 0.2073, 0.25, 0.4946], ["Se", "4c", 0.4292, 0.25, 0.7821], ["O", "4c", 0.3348, 0.25, 0.4384], ["O", "4c", 0.4753, 0.25, 0.977], ["O", "8d", 0.0029, 0.5143, 0.1971], ["O", "8d", 0.2102, 0.0074, 0.6244]], "relaxed_in": "r²SCAN", "starting_structure": "a guess, made by putting other elements into another crystal's structure, and relaxing or resizing it with learned potentials"}, "values": {"sites": {"Ag": {"Vzz_1e21_V_per_m2": 2.29, "asymmetry": 0.78}, "Sc": {"Vzz_1e21_V_per_m2": -1.43, "asymmetry": 0.02, "Vzz_axis": "at 17° to its shortest bond (to O)", "isotope": "45Sc", "quadrupole_coupling_size_MHz": 7.61, "highest_NQR_line_MHz": 1.63}, "Se1": {"Vzz_1e21_V_per_m2": -33.5, "asymmetry": 0.01}, "Se2": {"Vzz_1e21_V_per_m2": -35.5, "asymmetry": 0.04}, "O1": {"Vzz_1e21_V_per_m2": 13.1, "asymmetry": 0.06, "isotope": "17O", "quadrupole_coupling_size_MHz": 8.11, "highest_NQR_line_MHz": 2.43}, "O2": {"Vzz_1e21_V_per_m2": 13.4, "asymmetry": 0.08, "isotope": "17O", "quadrupole_coupling_size_MHz": 8.28, "highest_NQR_line_MHz": 2.48}, "O3": {"Vzz_1e21_V_per_m2": 13.1, "asymmetry": 0.06, "isotope": "17O", "quadrupole_coupling_size_MHz": 8.1, "highest_NQR_line_MHz": 2.43}, "O4": {"Vzz_1e21_V_per_m2": 13.6, "asymmetry": 0.14, "isotope": "17O", "quadrupole_coupling_size_MHz": 8.44, "highest_NQR_line_MHz": 2.52}}}, "ground_state": {"method": "r²SCAN", "program": "dft", "energy_above_hull_meV_per_atom": 0, "magnetic_order": "none"}, "notes_on_the_results": {"notes": ["Among the atoms of Sc, Vzz lies along 2 different directions."]}, "run_times": {"this_property": ["r²SCAN single point with electric field gradients (40 atoms, 105 k-points): 18 s on 16 vCPUs (AMD EPYC)."]}}